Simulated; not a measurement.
{"formula": "VF3·3H2O", "space_group": "R3m", "property": "effective masses", "method": {"name": "r²SCAN+U+rVV10 without spin–orbit coupling or phonons, as the bare bands' conductivity masses, averaged over each edge's carriers at 300 K", "program": "The DFT code and BoltzTraP2 26.3.1"}, "notes": ["A carrier's mass is the harmonic mean over directions.", "The distance to the next band is the least at one k-point, among the states within 0.1 eV of the edge.", "The moments are held in their order, which a real crystal may have lost at 300 K. Another order, even of nearly the same energy, can halve or double a heavy mass.", "Values are capped at 50 mₑ. A heavier mass is only rough, and the interpolation's noise can make it far too light.", "These masses can depend strongly on the U, and with the same U two codes differed by a quarter in one of our tests. Real carriers in such a crystal may hop as small polarons, which are left out.", "The remaining notes are on the crystal's structure and ground state.", "In our tests on oxides, the gap in r²SCAN with a U missed measured ones by 0.5 eV on average, and was about as often too wide as too narrow.", "r²SCAN+U+rVV10 can choose the wrong magnetic order, or give one to a crystal that really has none."], "caution": "Some of these results are doubtful; see the notes after them.", "values": {"electron_mass_mₑ": "over 50", "electron_masses_by_direction_mₑ": {"in the ab plane": "over 50", "along c": "over 50"}, "electron_density_of_states_mass_mₑ": 27, "effective_density_of_conduction_states_at_300_K_per_cm3": 3.5e+21, "distance_to_the_next_conduction_band_of_its_spin_eV": 1.23, "hole_mass_mₑ": "over 50", "hole_masses_by_direction_mₑ": {"in the ab plane": "over 50", "along c": "over 50"}, "hole_density_of_states_mass_mₑ": 42, "effective_density_of_valence_states_at_300_K_per_cm3": 6.7e+21, "distance_to_the_next_valence_band_of_its_spin_eV": 0.0}, "structure": {"cell": {"a": 7.259, "c": 7.666}, "sites": [["V", "3a", 0, 0, 0], ["O", "9b", 0.1308, 0.8692, 0.1509], ["H", "18c", 0.0618, 0.3476, 0.1691], ["F", "9b", 0.2053, 0.7947, 0.5272]], "relaxed_in": "r²SCAN+U+rVV10 (U = 1 eV on V)", "starting_structure": "a calculated one from the Materials Project"}, "ground_state": {"method": "r²SCAN+U+rVV10", "program": "dft", "energy_above_hull_meV_per_atom": 0, "magnetic_order": "antiferromagnetic", "kind_of_order_is_decided_in_this_method": false}, "notes_on_the_results": {"notes": ["Electrons: 300 mₑ in the ab plane and 120 along c, with a harmonic mean of 200. Their density-of-states mass, with all bands and valleys, is 26.9 mₑ. At the edge's own wavevector, the next band of its spin lies 1.24 eV higher. Among the states within 0.1 eV of the edge, that vertical distance falls to about 1.23 eV.", "Holes: 98 mₑ in the ab plane and 500 along c, with a harmonic mean of 130. Their density-of-states mass, with all bands and valleys, is 41.6 mₑ. At the edge's own wavevector, the next band of its spin lies 0.06 eV lower. Among the states within 0.1 eV of the edge, that vertical distance falls to zero.", "The gap of these bands, 2.15 eV, is well under HSE06's, 3.93, but HSE06 can overstate the gaps of such compounds, so either may be the nearer.", "The magnetic cell is twice as large as the crystal's primitive cell. That folds the bands, so the next band can be the same one, brought from another wavevector.", "The remaining notes are on the crystal's structure and ground state.", "The magnetic order is undecided, since the lowest states are too close to rank with confidence.", "The gap depends on the order: in r²SCAN+U+rVV10 and on the same k-points, another state, with a net moment of 2.0 μB per formula unit, has a gap that is 0.16 eV narrower."], "on_the_method": {"known_error": "We have no test on magnets or on crystals of molecules or on bands as narrow as its electrons' and holes', whose masses depend strongly on the functional and the U, and whose real carriers often hop as small polarons."}}, "run_times": {"this_property": ["r²SCAN+U+rVV10 single point with band energies, 4 runs (26 atoms, 175 k-points, spin-polarised): from 17 s (bands at 40 k-points) to 75 s (bands at 320 k-points) on 16 vCPUs (AMD EPYC), summing to 3.0 min.", "BoltzTraP2, band interpolation and Boltzmann transport (26 atoms, 6 bands, 44 irreducible k-points): 9 s on 4 vCPUs (AMD EPYC).", "Together these used 48 vCPU-minutes."]}}